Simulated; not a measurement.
{"formula": "SrCuO2(O2)", "space_group": "P-1", "property": "Bader charges", "method": {"name": "r²SCAN, with Bader's analysis of the density", "program": "our DFT code", "known_error": "In our tests on over 100 crystals, our DFT code's and VASP's mean charges of an element differed by 0.01 e in the median, and by about 0.3 e at most, in perchlorates, where our DFT code's match a calculation with all the electrons."}, "notes": ["Sites are numbered by element in the order of the structure's list, and are given only where an element's atoms differ by 0.05 e or more.", "A Bader charge is not an oxidation state: in a salt it's usually smaller, and in an alloy it also counts how the atoms share the space.", "Our own script averages the atoms' charges, and gives any maximum of the density on a bond between two like atoms of a non-metal or metalloid to those atoms.", "The remaining notes are on the crystal's structure and ground state.", "r²SCAN can choose the wrong magnetic order, or give one to a crystal that really has none."], "caution": "The crystal's structure or ground state is in some doubt; see the notes after the results.", "values": {"mean_charges_e": {"Sr": 1.65, "Cu": 1.26, "O": -0.73}, "charges_of_unlike_sites_e": {"O1": -1.05, "O2": -1.19, "O3": -0.31, "O4": -0.36}, "mean_basin_volumes_Å3": {"Sr": 17.4, "Cu": 9.9, "O": 13.0}}, "structure": {"cell": {"a": 4.476, "b": 5.661, "c": 6.469, "alpha": 76.23, "beta": 87.42, "gamma": 86}, "sites": [["Sr", "2i", 0.217, 0.0728, 0.2131], ["Cu", "2i", 0.1937, 0.3979, 0.655], ["O", "2i", 0.0692, 0.707, 0.5089], ["O", "2i", 0.269, 0.1007, 0.8158], ["O", "2i", 0.2882, 0.5942, 0.1216], ["O", "2i", 0.4896, 0.5389, 0.7782]], "relaxed_in": "r²SCAN", "starting_structure": "a calculated one from the Alexandria database"}, "ground_state": {"method": "r²SCAN", "program": "our DFT code", "energy_above_hull_meV_per_atom": 91, "magnetic_order": "antiferromagnetic"}, "notes_on_the_results": {"notes": ["The remaining notes are on the crystal's structure and ground state.", "Against the structure on which the magnetic orders were first compared, the lowest one's relaxation strains the crystal by up to 3.5% and shifts atoms by up to 0.12 Å.", "Where a spin is spread over several atoms, as here, the gap in r²SCAN was typically about half of HSE06's in our tests."]}, "run_times": {"this_property": ["Our DFT code, r²SCAN single point with Bader charges (12 atoms, 240 k-points, spin-polarised): 47 s on 16 vCPUs (AMD EPYC)."]}}